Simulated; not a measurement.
{"series": "On fluorinated α-Al₂O₃(0001), with 15.3 F per nm², AlL₃ hands one L to one Al atom, and leaves with one of the surface's halogen atoms", "what_changes": "the ligand L", "about": "These values are gathered from the members' own records, and the series may have further members that aren't given here. A pair of members is compared in the methods that have both. The methods disagree on it if two put it in opposite orders, each by more than any stated margin, and it's otherwise too close to tell if one is within that margin. Signs are counted likewise. A percentage is null where the mean size is within the margin. Agreement between methods doesn't show that they're right.", "quantities": [{"quantity": "the adsorption energy, in eV", "methods_and_checks": ["A model of a step in thermal atomic layer etching. Materials and reagents are varied systematically, so this pair needn't be a known or workable etch. A star marks what is bound to the surface. Each gas is the one written molecule, though some would condense or form dimers, as those of Al and Ga do strongly. Plane-wave PAW DFT on slabs in the DFT code, with no zero-point terms. A learned potential proposed the structures, r²SCAN+rVV10 converged them, and any other method is a single point on those. This sort missed our check against the temperatures at which chlorosilanes begin to exchange Cl for F on fluoride powders, which tests only an order. Over 14 cases, the path's highest point over the free reagent in r²SCAN+rVV10 put 16 of 22 like pairs (73%) in the measured order, where the mark was 75% and chance gives 50%. No other reagent or sort of surface was tested. Si(CH₃)₄, which doesn't react, lay above SiCl₄ on 5 of the 5 fluorides that have both values, where the mark was 5 of 6. No single step's measured barrier was found. RPBE has no dispersion term, so can put a state that dispersion binds, as it does a large adsorbed molecule, far too high. The methods' agreement is therefore also counted without it. A search with twice the effort and another seed led DFT to a highest saddle or a product over 0.1 eV lower in 8 of 28 repeated cases (by up to 1.19 eV), and to another sort of outcome in 3. On bare oxides alone, it found a lower one in 4 of 7. "], "members": [{"member": "CH₃", "note": "F* + Al(CH₃)₃ → CH₃* + AlF(CH₃)₂. Its own record lists a doubt.", "r²SCAN+rVV10": -0.4, "HSE06-D3(BJ)": -0.49, "rev-vdW-DF2": -0.34, "RPBE": 0.23, "ωB97M-V": -0.43}, {"member": "Cl", "note": "F* + AlCl₃ → Cl* + AlFCl₂. Its own record lists a doubt.", "r²SCAN+rVV10": -0.41, "HSE06-D3(BJ)": -0.52, "rev-vdW-DF2": -0.31, "RPBE": 0.36, "ωB97M-V": -0.44}, {"member": "C₂H₅", "note": "F* + Al(C₂H₅)₃ → C₂H₅* + AlF(C₂H₅)₂. Its own record lists a doubt.", "r²SCAN+rVV10": -0.56, "HSE06-D3(BJ)": -0.69, "rev-vdW-DF2": -0.49, "RPBE": 0.38, "ωB97M-V": -0.62}], "agreement": {"margin": 0.03, "all methods but RPBE": {"on_each_member's_sign": {"agree": 3, "disagree": 0}, "on_each_pair's_order": {"agree": 2, "disagree": 0, "too_close_to_tell": 1}}, "all methods": {"on_each_member's_sign": {"agree": 0, "disagree": 3}, "on_each_pair's_order": {"agree": 0, "disagree": 1, "too_close_to_tell": 2}}, "HSE06-D3(BJ) against r²SCAN+rVV10": {"on_each_member's_sign": {"agree": 3, "disagree": 0}, "on_each_pair's_order": {"agree": 2, "disagree": 0, "too_close_to_tell": 1}, "mean_difference": -0.11, "mean_absolute_difference_as_percent_of_the_mean_size": 24.1, "mean_absolute_difference_in_changes_between_members_as_percent_of_their_mean_size": 25.0}, "rev-vdW-DF2 against r²SCAN+rVV10": {"on_each_member's_sign": {"agree": 3, "disagree": 0}, "on_each_pair's_order": {"agree": 2, "disagree": 0, "too_close_to_tell": 1}, "mean_difference": 0.0767, "mean_absolute_difference_as_percent_of_the_mean_size": 16.8, "mean_absolute_difference_in_changes_between_members_as_percent_of_their_mean_size": 25.0}, "ωB97M-V against r²SCAN+rVV10": {"on_each_member's_sign": {"agree": 3, "disagree": 0}, "on_each_pair's_order": {"agree": 2, "disagree": 0, "too_close_to_tell": 1}, "mean_difference": -0.04, "mean_absolute_difference_as_percent_of_the_mean_size": 8.8, "mean_absolute_difference_in_changes_between_members_as_percent_of_their_mean_size": 18.7}, "RPBE against r²SCAN+rVV10": {"on_each_member's_sign": {"agree": 0, "disagree": 3}, "on_each_pair's_order": {"agree": 0, "disagree": 1, "too_close_to_tell": 2}, "mean_difference": 0.78, "mean_absolute_difference_as_percent_of_the_mean_size": 170.8, "mean_absolute_difference_in_changes_between_members_as_percent_of_their_mean_size": 193.7}}}, {"quantity": "the reaction energy, in eV", "methods_and_checks": ["A model of a step in thermal atomic layer etching. Materials and reagents are varied systematically, so this pair needn't be a known or workable etch. A star marks what is bound to the surface. Each gas is the one written molecule, though some would condense or form dimers, as those of Al and Ga do strongly. Plane-wave PAW DFT on slabs in the DFT code, with no zero-point terms. A learned potential proposed the structures, r²SCAN+rVV10 converged them, and any other method is a single point on those. This sort missed our check against the temperatures at which chlorosilanes begin to exchange Cl for F on fluoride powders, which tests only an order. Over 14 cases, the path's highest point over the free reagent in r²SCAN+rVV10 put 16 of 22 like pairs (73%) in the measured order, where the mark was 75% and chance gives 50%. No other reagent or sort of surface was tested. Si(CH₃)₄, which doesn't react, lay above SiCl₄ on 5 of the 5 fluorides that have both values, where the mark was 5 of 6. No single step's measured barrier was found. RPBE has no dispersion term, so can put a state that dispersion binds, as it does a large adsorbed molecule, far too high. The methods' agreement is therefore also counted without it. A search with twice the effort and another seed led DFT to a highest saddle or a product over 0.1 eV lower in 8 of 28 repeated cases (by up to 1.19 eV), and to another sort of outcome in 3. On bare oxides alone, it found a lower one in 4 of 7. "], "members": [{"member": "CH₃", "note": "F* + Al(CH₃)₃ → CH₃* + AlF(CH₃)₂. The surface after is in the lowest form that was found with the ligand on that atom, and not the path's own. Its own record lists a doubt.", "r²SCAN+rVV10": 0.85, "rev-vdW-DF2": 0.76, "RPBE": 0.97, "HSE06-D3(BJ)": 0.75, "ωB97M-V": 0.79}, {"member": "Cl", "note": "F* + AlCl₃ → Cl* + AlFCl₂. The surface after is in the lowest form that was found with the ligand on that atom, and not the path's own. Its own record lists a doubt.", "r²SCAN+rVV10": 0.92, "rev-vdW-DF2": 0.86, "RPBE": 1.08, "HSE06-D3(BJ)": 0.79, "ωB97M-V": 0.84}, {"member": "C₂H₅", "note": "F* + Al(C₂H₅)₃ → C₂H₅* + AlF(C₂H₅)₂. The surface after is in the lowest form that was found with the ligand on that atom, and not the path's own. Its own record lists a doubt.", "r²SCAN+rVV10": 1.01, "rev-vdW-DF2": 0.93, "RPBE": 1.25, "HSE06-D3(BJ)": 0.91, "ωB97M-V": 0.95}], "agreement": {"margin": 0.03, "all methods but RPBE": {"on_each_member's_sign": {"agree": 3, "disagree": 0}, "on_each_pair's_order": {"agree": 3, "disagree": 0}}, "all methods": {"on_each_member's_sign": {"agree": 3, "disagree": 0}, "on_each_pair's_order": {"agree": 3, "disagree": 0}}, "rev-vdW-DF2 against r²SCAN+rVV10": {"on_each_member's_sign": {"agree": 3, "disagree": 0}, "on_each_pair's_order": {"agree": 3, "disagree": 0}, "mean_difference": -0.0767, "mean_absolute_difference_as_percent_of_the_mean_size": 8.3, "mean_absolute_difference_in_changes_between_members_as_percent_of_their_mean_size": 18.7}, "HSE06-D3(BJ) against r²SCAN+rVV10": {"on_each_member's_sign": {"agree": 3, "disagree": 0}, "on_each_pair's_order": {"agree": 3, "disagree": 0}, "mean_difference": -0.11, "mean_absolute_difference_as_percent_of_the_mean_size": 11.9, "mean_absolute_difference_in_changes_between_members_as_percent_of_their_mean_size": 18.8}, "ωB97M-V against r²SCAN+rVV10": {"on_each_member's_sign": {"agree": 3, "disagree": 0}, "on_each_pair's_order": {"agree": 3, "disagree": 0}, "mean_difference": -0.0667, "mean_absolute_difference_as_percent_of_the_mean_size": 7.2, "mean_absolute_difference_in_changes_between_members_as_percent_of_their_mean_size": 12.5}, "RPBE against r²SCAN+rVV10": {"on_each_member's_sign": {"agree": 3, "disagree": 0}, "on_each_pair's_order": {"agree": 3, "disagree": 0}, "mean_difference": 0.173, "mean_absolute_difference_as_percent_of_the_mean_size": 18.7, "mean_absolute_difference_in_changes_between_members_as_percent_of_their_mean_size": 75.0}}}]}